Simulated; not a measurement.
{"formula": "Na2Zn3(SeO3)4", "space_group": "C2/c", "property": "relaxed structure and ground state", "method": {"name": "MS2", "program": "VASP 6.6.1", "in_general": "The crystal is relaxed with density functional theory in VASP, a plane-wave PAW code, using MS2, a meta-GGA functional, with spin. DFT starts from a learned potential's guess (PET-MAD or PET-OMat) where that lies near the starting structure, and from the starting structure too where the guess goes far. A few collinear magnetic orders are tried wherever a moment survives, and the relaxation keeps the starting symmetry unless such an order lowers it. All this is at 0 K, for perfectly ordered crystals, without zero-point energy, spin–orbit coupling, a Hubbard U or long-range dispersion forces. VASP gives the energies, forces and stresses, and our own optimiser moves the atoms and the cell, with the stress corrected for the finite cutoff. In our tests, runs on one structure settled in states up to 0.17 eV per atom apart, and volumes were up to 8% too small."}, "structure": {"cell": {"a": 12.321, "b": 6.687, "c": 14.561, "beta": 89.77}, "sites": [["Na", "8f", 0.1262, 0.1346, 0.4647], ["Zn", "4e", 0, 0.2285, 0.25], ["Zn", "8f", 0.0089, 0.3121, 0.8674], ["Se", "8f", 0.1392, 0.3303, 0.0682], ["Se", "8f", 0.1796, 0.1012, 0.7297], ["O", "8f", 0.0287, 0.4014, 0.1402], ["O", "8f", 0.0677, 0.2103, 0.984], ["O", "8f", 0.095, 0.087, 0.6365], ["O", "8f", 0.1285, 0.3113, 0.7804], ["O", "8f", 0.1279, 0.0904, 0.2962], ["O", "8f", 0.176, 0.4501, 0.5244]], "relaxed_in": "MS2", "starting_structure": "a measured one from the Crystallography Open Database", "before_relaxation": {"space_group": "C2/c", "cell": {"a": 12.141, "b": 6.731, "c": 14.552, "beta": 90.17}, "sites": [["Na", "8f", 0.1274, 0.1345, 0.463], ["Zn", "4e", 0, 0.2201, 0.25], ["Zn", "8f", 0.005, 0.3173, 0.8678], ["Se", "8f", 0.1392, 0.3296, 0.0681], ["Se", "8f", 0.1821, 0.1061, 0.7315], ["O", "8f", 0.0286, 0.393, 0.1397], ["O", "8f", 0.0703, 0.2133, 0.9828], ["O", "8f", 0.1, 0.0855, 0.6373], ["O", "8f", 0.1248, 0.3113, 0.7776], ["O", "8f", 0.1312, 0.0825, 0.2971], ["O", "8f", 0.1694, 0.4487, 0.5275]]}}, "values": {"volume_Å3_per_atom": 14.28, "density_g_per_cm3": 4.15, "formation_energy_eV_per_atom": -1.221, "band_gap_eV": 3.97, "least_direct_gap_eV": 4.02, "magnetic_order": "none"}, "measured": ["Measured at 293 K: a = 12.141 Å, b = 6.731 Å, c = 14.552 Å and β = 90.17° (Lü et al., Journal of Solid State Chemistry, 2016; COD 1560651). The relaxed volume is 0.9% larger. In the measured cell, the relaxed fractional coordinates put every atom within 0.10 Å of its measured place."], "notes_on_the_results": {"notes": ["Relaxed Na₂Zn₃(SeO₃)₄: space group C2/c, 42 atoms in the primitive cell, 14.28 Å³ per atom, 4.15 g/cm³", "Neighbours: Na has 7 O (6 at 2.36 to 2.55 and 1 at 3.03 Å) [1 more O at 3.44 Å]. Zn1 has 4 O (2 at 1.95 and 2 at 2.00 Å) [ZnO₄ tetrahedron, angles 98 to 123°]. Zn2 has 5 O (4 at 1.94 to 1.98 and 1 at 2.74 Å) [1 more O at 2.91 Å]. Se1 and Se2 have 3 O at 1.66 to 1.78 Å [SeO₃ trigonal pyramid]. O1 has 1 Se at 1.78 Å, 2 Zn at 1.97 and 2.00 Å and 1 Na at 3.03 Å. O2 has 1 Se at 1.71 Å, 1 Zn at 1.97 Å (Se–O–Zn 130°) and 2 Na at 2.43 and 2.55 Å. O3 and O5 have 1 Se at 1.72 to 1.73 Å, 1 Zn at 1.95 to 1.98 Å (Se–O–Zn 112 to 117°) and 1 Na at 2.47 to 2.55 Å. O4 has 1 Se at 1.71 Å and 2 Zn at 1.94 and 2.74 Å. O6 has 1 Se at 1.66 Å and 2 Na at 2.36 and 2.51 Å. The shortest Zn–Se distance is 3.07 Å, Na–Zn 3.18 Å, Zn–Zn 3.43 Å and Na–Na 3.57 Å.", "Formation energy: −1.221 eV per atom, from bcc Na (space group Im-3m), hcp Zn (space group P6_3/mmc), trigonal Se (space group P3_121) and O₂ molecules.", "Magnetism: no moments survive from a start with parallel spins.", "Band gap (MS2): 3.97 eV, indirect, from the zone-boundary point k = (1, 0, 0) to a point near k = (0, 0.22, 0). The least direct gap is 4.02 eV, at a point near k = (0.88, 0, −0.3). Here k is in the reciprocal axes of the conventional cell."]}, "run_times": {"this_calculation": ["The learned potential PET-MAD, first guess at the structure, which DFT may not use (42 atoms): 13 s on 4 vCPUs (Intel Xeon).", "VASP, MS2 single point, 2 runs (42 atoms): 10 min (9 k-points, spin-polarised, light settings) and 15 min (30 k-points) on 16 vCPUs (AMD EPYC).", "The learned potential PET-OMat, finite-difference Hessian to precondition DFT's relaxation (42 atoms): 19 s on 4 vCPUs (AMD EPYC).", "VASP, MS2 relaxation (42 atoms, 9 k-points, 4 steps): 23 min on 16 vCPUs (AMD EPYC).", "VASP, MS2 single point with band energies (42 atoms, 16 k-points, bands at 97 k-points): 77 min on 16 vCPUs (AMD EPYC).", "Together these used 34 vCPU-hours."]}}